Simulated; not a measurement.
{"formula": "C12H8Cl2O9Pb2S2", "space_group": "P-1", "property": "point defect", "of": {"defect": "C vacancy", "site": ["C", "2i", 0.0828, 0.1831, 0.2374]}, "method": {"name": "r²SCAN+rVV10 supercell at one k-point, searched from several starting structures in PBEsol, corrected for its size, and set against HSE06's band edges", "program": "VASP 6.6.1, with our DFT code for the band edges and the permittivity, and pydefect 0.10.1 for the correction"}, "notes": ["Only the nearest neighbours are listed, so longer bonds may be left out.", "The remaining notes are on the crystal's structure and ground state.", "The gap in r²SCAN+rVV10 is typically 20 to 30% too narrow, by our tests.", "With spin–orbit coupling a gap in r²SCAN+rVV10 is usually too narrow, so it needn't be nearer the real one than the gap without."], "caution": "Some of these results are doubtful; see the notes after them.", "structure": {"cell": {"a": 7.096, "b": 10.47, "c": 12.307, "alpha": 93.69, "beta": 89.66, "gamma": 110.59}, "sites": [["Pb", "2i", 0.1793, 0.4002, 0.4603], ["Pb", "2i", 0.1998, 0.9329, 0.4284], ["H", "2i", 0.0975, 0.6672, 0.2128], ["H", "2i", 0.0766, 0.4003, 0.9659], ["H", "2i", 0.127, 0.2624, 0.0797], ["H", "2i", 0.2224, 0.2577, 0.269], ["H", "2i", 0.3909, 0.5985, 0.2841], ["H", "2i", 0.3986, 0.0946, 0.8853], ["H", "2i", 0.4942, 0.4909, 0.2745], ["H", "2i", 0.4934, 0.763, 0.8386], ["C", "2i", 0.0301, 0.1849, 0.1295], ["C", "2i", 0.0327, 0.426, 0.7981], ["C", "2i", 0.0351, 0.9162, 0.6947], ["C", "2i", 0.0828, 0.1831, 0.2374], ["C", "2i", 0.0989, 0.5063, 0.709], ["C", "2i", 0.13, 0.4642, 0.8984], ["C", "2i", 0.1442, 0.9142, 0.9142], ["C", "2i", 0.2079, 0.0166, 0.7433], ["C", "2i", 0.2641, 0.0161, 0.8514], ["C", "2i", 0.2694, 0.6271, 0.7264], ["C", "2i", 0.2948, 0.5857, 0.9133], ["C", "2i", 0.3654, 0.6685, 0.8279], ["O", "2i", 0.0163, 0.0839, 0.4096], ["O", "2i", 0.0071, 0.469, 0.6122], ["O", "2i", 0.2236, 0.2225, 0.6324], ["O", "2i", 0.2118, 0.7542, 0.5619], ["O", "2i", 0.3664, 0.501, 0.2903], ["O", "2i", 0.4121, 0.0782, 0.5667], ["O", "2i", 0.4333, 0.6237, 0.5394], ["O", "2i", 0.4575, 0.1616, 0.347], ["O", "2i", 0.4681, 0.7712, 0.2732], ["S", "2i", 0.3521, 0.1477, 0.6635], ["S", "2i", 0.3728, 0.7198, 0.6134], ["Cl", "2i", 0.2114, 0.9122, 0.0496], ["Cl", "2i", 0.4131, 0.6332, 0.0398]], "relaxed_in": "r²SCAN+rVV10", "starting_structure": "a measured one from the Crystallography Open Database"}, "values": {"stable_charges": null, "transition_levels": null, "formation_energy_with_fermi_level_at_valence_band_top_eV": null, "formation_energy_with_fermi_level_in_mid_gap_eV": null}, "ground_state": {"method": "r²SCAN+rVV10", "program": "our DFT code", "energy_above_hull_meV_per_atom": 245, "magnetic_order": "none"}, "notes_on_the_results": {"notes": ["Charges from +2 to −2 were calculated, in a supercell of 140 atoms whose images lie 10.5 Å apart. There, at one mean-value k-point, away from Γ, VASP relaxed twelve defect structures with PBEsol, and then, with r²SCAN+rVV10, the best at each charge that the defect held. A relaxation stops, often at its first step in the second functional, once it is predicted to gain under 4 meV more in the first or 8 meV in the second, and that gain is counted. One that runs out of steps may have up to 50 meV left. The size correction (after Kumagai and Oba) uses a static permittivity of 5.4 to 8.4 by axis. Of two sites it is on the one that is lowest at a charge of 0, by 0.62 eV in PBEsol. Its other charges were started only there, and on another site its levels may differ. Of the twelve sites that C has, only three were calculated.", "The band edges are HSE06's, by our DFT code, 4.0 eV apart. Aligned by the mean electrostatic potential, HSE06's valence-band top lies 0.36 eV below r²SCAN+rVV10's, and its conduction-band bottom 0.37 eV above r²SCAN+rVV10's, whose gap is 3.29 eV with the supercell's settings. These values leave out spin–orbit coupling, which narrows the ground state's gap by 0.20 eV. Unless it is said below, a deep level stays put while those edges move, so its depth changes by that edge's shift.", "The defect's levels aren't settled, since at a charge of +2 and +1 a run didn't finish or didn't settle.", "The study goes on without counting those runs of the defect, so none of the numbers below is settled. As the Fermi level rises through the gap, the defect's charge goes from +1 to 0, then −2. (+1/0) lies 0.66 eV above the valence-band top and 3.37 eV below the conduction-band bottom. (0/−2) lies 3.85 eV above the valence-band top and 0.18 eV below the conduction-band bottom. It takes more than one electron at once (negative U), and there the charge −1 lies 0.33 eV higher.", "At a charge of 0, one H atom nearby moves 1.9 Å, into the empty site, and then has 1 C at 1.10 Å, while one other H atom moves 1.5 Å, and 3 atoms have between them formed 1 C–H bond of 1.10 Å and 1 C–C bond of 1.52 Å. At a charge of +1, with one unpaired electron and 70% of the atoms' spin on two C and one O, one H atom nearby moves 1.8 Å, into the empty site, and then has 1 C at 1.09 Å, while one other H atom moves 1.5 Å, and 3 atoms have between them formed 1 C–H bond of 1.11 Å and 1 C–C bond of 1.52 Å. At a charge of −2, one H atom nearby moves 1.6 Å towards the site, and then has 1 C at 1.08 Å, while 2 other H atoms move 1.0 Å, and two C have formed a bond of 1.41 Å.", "Formation energy, not settled: 0.65 eV with the Fermi level in mid-gap (−0.01 eV at the valence-band top and 0.28 eV at the conduction-band bottom), with a chemical potential, counted from the element at 0 K, of 0.00 eV for C, in equilibrium with elemental C, solid CO₂ from the Materials Project and solid H₂O from the Materials Project. By these energies the crystal can't form from Cl₂, H₂ and O₂ at 1000 K and 1 bar (−1.20 eV for Cl, −0.71 eV for H and −1.10 eV for O), so, of the growths that its competing phases allow, the one that needs the least of those gases is taken, whether or not it is the best. Where the energy is below zero, the defect would form until it had moved the Fermi level. These energies put the crystal 246 meV per atom above its competing phases of other formulas, so it is taken as level with them, which narrows the chemical potentials' range or fixes them.", "At a charge of +1 the defect can capture an electron from the conduction-band bottom, which frees 3.37 eV. Its luminescence isn't settled, since its levels aren't, so these numbers are only for information. The atoms then move, by 4.3 amu^½ Å in mass-weighted distance, and give 0.87 eV to phonons, so the emission peaks at 2.50 eV. Of that relaxation, 0.27 eV is the correction for the cell's size, mostly for the ions' polarisation beyond it. The motion and its forces are only those within the cell. By the forces that set off that motion, the phonons' mean energy is 111 meV, and so the Huang–Rhys factor is 7.8. That makes the band 0.73 eV wide at half its height in the cold, and 0.74 eV at 300 K. The two states' parabolas cross 1.8 eV up, which is the classical barrier to capture without light. Any error in HSE06's gap passes into these energies.", "At a charge of +2 and +1 at least one starting structure didn't settle, or rearranged the whole cell, and is left out. It didn't settle on every site, so a lower one may have been missed. That near the conduction-band bottom, and at so high a charge, (0/−2) may not lie in the gap at all, given the error of the correction for the cell's size.", "The remaining notes are on the crystal's structure and ground state.", "Its volume ends 5% smaller than in the measured structure from which it began. The calculation leaves out thermal and zero-point expansion.", "The ground state's band edges weren't searched for again with spin–orbit coupling, so its gap with that may be too wide."], "on_the_method": {"known_error": "This sort of defect wasn't checked systematically, but donors' levels deeper than 0.1 eV were 0.4 eV from measured ones on average, and anion vacancies' 0.6 eV; formation energies were 0.5 eV off for Schottky and Frenkel pairs, nearly all in halides, and a like calculation of neutral oxygen vacancies was 0.8 eV off."}}, "run_times": {"this_property": ["Our DFT code, r²SCAN single point, 2 runs (70 atoms): 18 s (12 k-points) and 22 s (60 k-points) on 16 vCPUs.", "Our DFT code, r²SCAN single point with band energies, 4 runs (70 atoms): from 11 s (12 k-points, bands at 15 k-points) to 29 s (12 k-points, bands at 69 k-points) on 16 vCPUs (AMD EPYC), summing to 76 s.", "Our DFT code, HSE06 single point with band energies (70 atoms, 8 k-points, bands at 1 k-point): 5.9 min on 32 vCPUs (Intel Xeon).", "Our DFT code, r²SCAN DFPT Γ-point phonons, permittivity and Born charges with their ground state (70 atoms, 12 k-points, further k-points of its own for the field's response): 3.8 min on 16 vCPUs (AMD EPYC).", "pydefect, finite-size charge corrections, 12 runs: 2 to 4 s each on 4 vCPUs, summing to 33 s.", "Its runs, timed or not, include those on the perfect crystal, and any on an element, but not those behind its hull of competing phases."]}}